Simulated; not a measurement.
{"formula": "Sr2Cu6Al3", "space_group": "R-3c", "property": "optical response and colour of a metal", "method": {"name": "r²SCAN", "program": "dft", "known_error": "In our tests on 21 metals, its reflectance near 633 nm missed the measured one by 4 percentage points in the median, but by 19 to 28 in copper, TiN and AuAl₂, and in an earlier test by 38 in VN."}, "notes": ["The spectrum is that of independent particles, without local fields or spin–orbit coupling. The free electrons' damping isn't calculated, but taken as 0.1 eV. The transitions between bands are smeared by 0.1 eV, and their lifetimes, which would smooth peaks and dips, are left out.", "A reflectance is a flat surface's at normal incidence, and the colour is that of its mirror reflection in daylight. They and ε are means over polarisations. The film is free-standing and has that mean ε, and the sunlight is AM1.5G. The sphere is far smaller than the wavelength, and a value for a range is a mean over photon energy. The dip is the lowest clear local minimum from 390 to 750 nm, and its place is only rough.", "r²SCAN puts the filled d bands of Cu too high, so any transitions from them begin too low, in a true metal by some tenths of an eV.", "The lowest plasmon is taken as the first energy at which ε₁ rises through zero with an ε₂ under 2, or under 5 if that zero is sharp. The strongest peak of energy loss can lie far higher. Over 8 eV ε₁ often grazes zero, so the plasmon can be many eV wide, and another zero could have counted. Its energy hasn't been tested against measurement."], "values": {"unscreened_plasma_energy_of_free_electrons_eV": 3.21, "least_unscreened_plasma_energy_over_polarisations_eV": 2.88, "polarisation_of_plasmon_and_onset": "across c", "lowest_plasmon_eV": 12.26, "interband_onset_eV": null, "reflectance_percent": {"450 nm": 49, "550 nm": 63, "633 nm": 64, "650 nm": 64}, "permittivity_at_633_nm": {"ε1": -9.3, "ε2": 18}, "dip_in_reflectance": {"wavelength_nm": 420, "reflectance_percent": 46}, "interband_ε2": {"0.5 eV": 57, "0.75 eV": 56, "1 eV": 52, "1.25 eV": 42, "1.5 eV": 28, "2 eV": 18, "3 eV": 10, "5 eV": 4.4}, "plasmonic_quality_−ε1/ε2_at_633_nm": 0.51, "colour_CIELAB": {"L*": 83, "a*": -3, "b*": 12, "C*": 12}, "sunlight_absorbed_by_an_opaque_piece_percent": 36, "daylight_through_a_10_nm_film_percent": 29, "width_of_hyperbolic_range_eV": 0.0, "absorption_of_a_small_sphere_in_water_um2_per_um3": {"400 to 700 nm": 22, "700 to 1350 nm": 4.1}, "mean_interband_ε2_from_800_to_2500_nm": 47}, "structure": {"cell": {"a": 8.017, "c": 20.893}, "sites": [["Sr", "12c", 0, 0, 0.09], ["Cu", "36f", 0.0251, 0.3723, 0.3505], ["Al", "18e", 0.1984, 0, 0.25]], "relaxed_in": "r²SCAN", "starting_structure": "a guess, made by putting other elements into a known structure and scaling its cell"}, "ground_state": {"method": "r²SCAN", "program": "dft", "energy_above_hull_meV_per_atom": 73, "magnetic_order": "none"}, "notes_on_the_results": {"notes": ["The free electrons' plasma energy is 3.21 eV (3.4 across c and 2.9 along c). The plasmon is given for light polarised across c, where the crystal conducts best. With the transitions between bands, the lowest plasmon lies at 12.26 eV, where that polarisation's ε₁ rises through zero and ε₂, with the free electrons' part, is 0.83.", "For light polarised across c, the ε₂ of the transitions between bands is already over 1 at 0.3 eV, the lowest energy that is looked at, so no onset is given. A clear window, in which it stays under 1 just above the plasmon, is looked for only where the plasmon lies under 5 eV.", "The absorption of a small sphere of it in water has no strong, clear peak between 0.5 and 5 eV, but rises to 120 μm² per μm³ by 5 eV. The sphere's plasmon needs ε₁ near −3.5 and a small ε₂.", "From 0.44 eV to 0.95 eV, ε₁ is negative for one polarisation and positive for another, and that is the widest of several such stretches. But to count as hyperbolic it has to be larger in size than ε₂ in both, and no such range is 0.05 eV wide. Within that stretch it comes nearest at 0.55 eV, where ε is −16 + 60i across c and 16 + 57i along c."]}, "run_times": {"this_property": ["r²SCAN single point with independent-particle optics (22 atoms, 196 k-points, 278 bands, k·p interpolation between the k-points): 1.9 min on 16 vCPUs (Intel Xeon)."]}}